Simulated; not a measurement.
{"formula": "Cu2GeS3", "space_group": "Cc", "property": "point defect", "of": {"defect": "Mn on Cu's site", "site": ["Cu", "4a", 0.0043, 0.2521, 0.4993]}, "method": {"name": "r²SCAN supercell at one k-point, searched from several starting structures in PBEsol, corrected for its size, and set against HSE06's band edges", "program": "VASP 6.6.1, with our DFT code for the band edges and the permittivity, and pydefect 0.10.1 for the correction", "known_error": "Twenty-nine levels of Ti to Cu, nearly all in tetrahedral semiconductors, were 0.2 eV from measured ones on average, but both in gaps of over 3.5 eV were 0.8 too high; formation energies were 0.5 eV off for Schottky and Frenkel pairs, nearly all in halides, and a like calculation of neutral oxygen vacancies was 0.8 eV off."}, "notes": ["Where Mn has a partly filled d or f shell, its levels are less sure, since r²SCAN misplaces such a shell.", "Only the nearest neighbours are listed, so longer bonds may be left out.", "The remaining notes are on the crystal's structure and ground state.", "r²SCAN puts Cu's and Ag's filled d levels too high, so such a compound's gap is typically 0.6 to 1.1 eV too narrow, and can close."], "caution": "Some of these results are doubtful; see the notes after them.", "structure": {"cell": {"a": 6.423, "b": 11.211, "c": 6.443, "beta": 109.05}, "sites": [["Cu", "4a", 0, 0.0848, 0], ["Cu", "4a", 0.0043, 0.2521, 0.4993], ["Ge", "4a", 0.02, 0.4126, 0.0186], ["S", "4a", 0.3796, 0.0824, 0.1328], ["S", "4a", 0.3807, 0.2471, 0.6259], ["S", "4a", 0.384, 0.4155, 0.1243]], "relaxed_in": "r²SCAN", "starting_structure": "a calculated one from the Materials Project"}, "values": {"host_band_gap_eV": 1.19, "stable_charges": [1, 0], "further_charges_may_be_stable": true, "transition_levels": [{"charges": "+1/0", "above_valence_band_eV": null, "below_conduction_band_eV": null}], "formation_energy_with_fermi_level_at_valence_band_top_eV": {"+1": -0.01, "0": null}, "formation_energy_with_fermi_level_in_mid_gap_eV": 0.59, "growth_for_these_energies": {"favours_the_defect": "most", "chemical_potentials_from_elements_at_0_K_eV": {"Mn": -1.64, "Cu": -0.35}, "in_equilibrium_with": ["the phases into which the crystal would decompose, in its place", "elemental Ge", "solid Cu₅Ge₂S₇ (structure by analogy)", "solid Mn₂GeS₄"]}, "unpaired_electrons": {"+1": 5}}, "ground_state": {"method": "r²SCAN", "program": "our DFT code", "energy_above_hull_meV_per_atom": 9, "magnetic_order": "none"}, "notes_on_the_results": {"notes": ["Charges from +4 to −2 were calculated, in a supercell of 48 atoms whose images lie 9.8 Å apart. There, at one mean-value k-point, away from Γ, VASP relaxed 38 defect structures with PBEsol, and then, with r²SCAN, the best at each charge that the defect held. A relaxation stops, often at its first step in the second functional, once it is predicted to gain under 4 meV more in the first or 8 meV in the second, and that gain is counted. One that runs out of steps may have up to 50 meV left. The size correction (after Kumagai and Oba) uses a static permittivity of 10.9 to 13.5 by axis, from our DFT code's perturbation theory with r²SCAN. That functional gives this crystal a direct gap of only 0.43 eV, so the permittivity is a rough one, from a coarse k-mesh that avoids the points of high symmetry. Of two sites it is on the one that is lowest at a charge of +4, by 0.07 eV in PBEsol. Its other charges were started only there, and on another site its levels may differ.", "Aligned by the mean electrostatic potential, HSE06's valence-band top lies 0.62 eV below r²SCAN's, and its conduction-band bottom 0.12 eV above r²SCAN's, whose gap is 0.45 eV with the supercell's settings. Unless it is said below, a deep level stays put while those edges move, so its depth changes by that edge's shift.", "The level (+1/0) isn't given: a further electron may well be held like the one before it, but this method can't show how deeply. It isn't known whether the defect can turn negative.", "At a charge of +1, with five unpaired electrons and 94% of the atoms' spin on one Mn, it has 4 S at 2.37 to 2.45 Å, where Cu had 4 S at 2.28 Å.", "These energies put the crystal 9 meV per atom above its competing phases of other formulas, which is within the functional's error, so it is taken as level with them, which narrows the chemical potentials' range or fixes them.", "These further numbers aren't settled. By r²SCAN's own states, at +2, +1, 0, −1 and −2, (+1/0) lies 0.16 eV inside the conduction band. A carrier in a wide orbital is counted from its band edge there, and moves with it from r²SCAN to HSE06. The energy of so spread an electron depends on the cell. At its one k-point, the perfect crystal's lowest empty level lies 0.44 eV above the conduction-band bottom.", "These numbers aren't settled, and are only for information. With the Fermi level at the valence-band top, the formation energy came out at 1.17 eV or less at a charge of 0. A bound isn't a run's energy, but that of the next charge with a weakly bound carrier added.", "With the Fermi level at the valence-band top, the formation energy is 2.44 eV at a charge of −1 and 4.62 eV at −2. By these runs those charges are never stable, and in a larger cell the defect may not keep them.", "Elemental Mn is taken as antiferromagnetic, body-centred cubic δ-Mn. That came out below α-Mn, the real form at room temperature, in the collinear magnetic orders that we calculated. With the Fermi level less than 0.01 eV above the valence-band top its energy is below zero, so it would form until it had pushed the Fermi level back."]}, "run_times": {"this_property": ["Our DFT code, r²SCAN single point (12 atoms, 36 k-points): 11 s on 4 vCPUs (AMD EPYC).", "Our DFT code, HSE06 single point with band energies (12 atoms, 80 k-points, bands at 3 k-points): 2.4 min on 16 vCPUs (AMD EPYC).", "Our DFT code, r²SCAN single point with band energies (12 atoms, 100 k-points, bands at 4 k-points): 19 s on 4 vCPUs (AMD EPYC).", "Our DFT code, r²SCAN DFPT permittivity and Born charges with their ground state (12 atoms, 36 k-points): 2.9 min on 16 vCPUs (AMD EPYC).", "Our DFT code, r²SCAN DFPT Γ-point phonons with their ground state (12 atoms, 36 k-points): 16 min on 16 vCPUs (AMD EPYC).", "pydefect, finite-size charge corrections, 36 runs: 2 to 4 s each on 4 vCPUs, summing to 1.7 min.", "Its runs, timed or not, include those on the perfect crystal, and any on an element, but not those behind its hull of competing phases."]}}